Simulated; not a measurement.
{"formula": "LiGaO2", "space_group": "Pna2_1", "property": "surface energy and band edges", "of": {"face": "(1 1 0)", "terminations": ["LiO, with LiO at 0.36 Å beneath it as cut", "Li, with O at 0.09 Å beneath it as cut"]}, "method": {"name": "r²SCAN on a slab", "program": "our DFT code"}, "notes": ["The cut breaks 9.6 Li–O (1.96 to 1.98 Å) and 4.8 Ga–O (1.84 to 1.85 Å) bonds per nm², for the two new faces together.", "The slab's two sides differ, so its energy and stress are their means, and any pair of numbers is in the order of the terminations.", "The slab is bare and stoichiometric. A learned potential (PET-OMat) chose its cut.", "The remaining notes are on the crystal's structure and ground state.", "The gap in r²SCAN is typically 20 to 30% too narrow, by our tests."], "caution": "Some of these results are doubtful; see the notes after them.", "structure": {"cell": {"a": 5.395, "b": 6.351, "c": 5.008}, "sites": [["Li", "4a", 0.0821, 0.1244, 0], ["Ga", "4a", 0.0827, 0.6261, -0.0043], ["O", "4a", 0.0699, 0.6133, 0.6259], ["O", "4a", 0.0912, 0.1375, 0.6052]], "relaxed_in": "r²SCAN", "starting_structure": "a measured one from the Crystallography Open Database", "slab": {"atoms": 80, "thickness_A": 20.6, "surface_cell": {"a": 5.01, "b": 8.33, "gamma": 90.0}}}, "values": {"mean_surface_energy_J_per_m2": null, "ionisation_energy_eV": null, "electron_affinity_eV": null}, "ground_state": {"method": "r²SCAN", "program": "our DFT code", "energy_above_hull_meV_per_atom": 0, "magnetic_order": "none"}, "notes_on_the_results": {"notes": ["As cut, the slab has an electric field inside, from a polar cut or from charge that passes between its sides, and it wasn't relaxed. Another termination of this face needn't have one. Such a field tilts a slab's levels, and makes its energy depend on its thickness. So its figures are unreliable, and none is given as a value.", "The remaining notes are on the crystal's structure and ground state.", "Only estimates put some other structures of this formula higher, so one may still be lower. They rest partly on a stored DFT result in ABINIT's r²SCAN, shifted by a fit to the scale of our DFT code's r²SCAN, and partly on a structure that a learned potential relaxed, and DFT didn't."], "on_the_method": {"known_error": "None applies, since it gives no value."}}, "run_times": {"this_property": ["The learned potential PET-OMat, first guess at the structure, which DFT may not use (16 atoms): 9 s on 4 vCPUs (AMD EPYC).", "The learned potential PET-OMat, screening and relaxations of candidate slabs, 4 runs (at most 128 atoms): from 47 s (1 face) to 10 min (13 faces) on 16 vCPUs (AMD EPYC), summing to 16 min.", "Our DFT code, r²SCAN relaxation in a fixed cell, 2 runs (32 atoms, 12 k-points, cell with vacuum): 31 s (4 steps) and 31 s (5 steps) on 4 vCPUs (AMD EPYC).", "Our DFT code, r²SCAN single point, 5 runs: from 7 s (16 atoms, 4×4×4 k-mesh) to 44 s (32 atoms, 16 k-points, cell with vacuum) on 4 vCPUs, summing to 97 s.", "Our DFT code, r²SCAN single point (32 atoms, 672 k-points): 6 s on one H100 GPU.", "Our DFT code, r²SCAN relaxation in a fixed cell, 6 runs (cell with vacuum): from 13 s (32 atoms, 12 k-points, 5 steps) to 34 s (80 atoms, 8 k-points, 5 steps) on 16 vCPUs (AMD EPYC), summing to 2.1 min.", "Our DFT code, r²SCAN single point, 12 runs: from 14 s (48 atoms, 12 k-points, cell with vacuum) to 9.3 min (160 atoms, 42 k-points, cell with vacuum) on 16 vCPUs (AMD EPYC), summing to 18 min.", "Our DFT code, r²SCAN single point, 7 runs: from 10 s (16 atoms, 72 k-points) to 38 s (32 atoms, 16 k-points, cell with vacuum) on 4 vCPUs, summing to 2.7 min.", "Our DFT code, r²SCAN single point with band energies, 4 runs (cell with vacuum): from 31 s (48 atoms, 16 k-points, bands at 28 k-points) to 78 s (80 atoms, 12 k-points, bands at 22 k-points) on 16 vCPUs (AMD EPYC), summing to 3.1 min.", "Our DFT code, r²SCAN single point with band energies, 2 runs (16 atoms, bands at 1 k-point): 7 s (36 k-points) and 8 s (54 k-points) on 4 vCPUs.", "Our DFT code, HSE06 single point with band energies (16 atoms, 36 k-points, bands at 1 k-point): 15 s on 16 vCPUs (AMD EPYC).", "Our DFT code, HSE06 single point, 4 runs (cell with vacuum): from 25 s (32 atoms, 6 k-points) to 56 s (48 atoms, 6 k-points) on 16 vCPUs (AMD EPYC), summing to 2.4 min.", "Together these used 12 vCPU-hours and 6 s of an H100.", "These runs were for 8 cuts of its faces together."]}}